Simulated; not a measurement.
{"formula": "FeOCl", "space_group": "Pmmn", "property": "relaxed structure and ground state", "method": {"name": "PBEsol", "program": "VASP 6.6.1", "in_general": "The crystal is relaxed with density functional theory in VASP, a plane-wave PAW code, using PBEsol, a GGA functional, with spin. DFT starts from a learned potential's guess (PET-MAD or PET-OMat) where that lies near the starting structure, and from the starting structure too where the guess goes far. A few collinear magnetic orders are tried wherever a moment survives, and the relaxation keeps the starting symmetry unless such an order lowers it. All this is at 0 K, for perfectly ordered crystals, without zero-point energy, spin–orbit coupling, a Hubbard U or long-range dispersion forces. VASP gives the energies, forces and stresses, and our own optimiser moves the atoms and the cell, with the stress corrected for the finite cutoff."}, "structure": {"origin_choice": 2, "cell": {"a": 3.323, "b": 3.641, "c": 8.135}, "sites": [["Fe", "2a", 0.25, 0.25, 0.1152], ["O", "2b", 0.25, 0.75, 0.0497], ["Cl", "2b", 0.25, 0.75, 0.684]], "relaxed_in": "PBEsol", "starting_structure": "a measured one from the Crystallography Open Database", "before_relaxation": {"space_group": "Pmmn", "origin_choice": 2, "cell": {"a": 3.302, "b": 3.78, "c": 7.917}, "sites": [["Fe", "2a", 0.25, 0.25, 0.1157], ["O", "2b", 0.25, 0.75, 0.0483], ["Cl", "2b", 0.25, 0.75, 0.67]]}}, "values": {"volume_Å3_per_atom": 16.4, "density_g_per_cm3": 3.62, "formation_energy_eV_per_atom": -1.049, "band_gap_eV": 0.13, "least_direct_gap_eV": 0.32, "magnetic_order": "antiferromagnetic", "net_spin_moment_μB_per_formula_unit": 0.0, "largest_atomic_spin_moment_μB": 3.3}, "measured": ["Measured at an unlisted temperature: a = 3.302 Å, b = 3.780 Å and c = 7.917 Å (Lind, Acta Crystallographica B 26, 1058, 1970; COD 2106381). The relaxed volume is 0.4% smaller. In the measured cell, the relaxed fractional coordinates put every atom within 0.12 Å of its measured place."], "notes_on_the_results": {"notes": ["Relaxed FeOCl: space group Pmmn, 6 atoms in the primitive cell, 16.40 Å³ per atom, 3.62 g/cm³", "Neighbours: Fe has 4 O (2 at 1.90 and 2 at 2.14 Å, the nearest two 147° apart) and 2 Cl at 2.33 Å [FeO₄Cl₂ octahedron, uneven bonds, angles 80 to 102°]. O has 4 Fe (2 at 1.90 and 2 at 2.14 Å, the nearest two 147° apart). Cl has 2 Fe at 2.33 Å (91° apart). The shortest Fe–Fe distance is 3.10 Å.", "The strongest bonds, judged by their lengths, form layers, and the shortest contact between those is Cl–Cl at 3.88 Å.", "Formation energy: −1.049 eV per atom, from hcp Fe (space group P6_3/mmc, antiferromagnetic in PBEsol, unlike the real metal; PBEsol puts this form 36 meV per atom lower than bcc Fe), O₂ molecules and Cl₂ molecules.", "Magnetism: antiferromagnetic, with no net moment. Spins are opposed in half of the Fe–Fe pairs at 3.10 Å and in all at 3.32 Å. The spins form alternating (110) layers, 2.5 Å apart. The pairs that O bridges at over 140° are Fe–O–Fe at 3.64 Å (147°), all opposed. The moments within atomic spheres, whose radii are about 0.4 of each atom's shortest bond and so grow with it, are Fe ±3.30 μB.", "This is the lowest state found from 23 collinear starts. On one structure close to the final one, rougher runs with fewer k-points give the states these energies in meV per Fe, by the share of Fe–Fe pairs that are opposed: this order (half at 3.10 Å, all at 3.32 Å, all at 3.64 Å and half at 6.73 Å), −353; half at 3.10 Å, none at 3.32 Å, all at 3.64 Å and half at 6.73 Å, −313; half at 3.10 Å, all at 3.32 Å, none at 3.64 Å and half at 6.73 Å, −153; all at 3.10 Å, none at 3.32 Å, none at 3.64 Å and all at 6.73 Å, −111; parallel, 0. With each relaxed and with the full k-points, this state lies 307 meV per Fe below parallel spins. The list leaves out further states, from −1.9 up.", "This order strains the crystal by up to 1.0%, which is averaged out in the structure above.", "Band gap (PBEsol): 0.13 eV, indirect. The least direct gap is 0.32 eV. That is in the zone of the magnetic cell, which is twice as large as the crystal's primitive cell and folds its bands."]}, "run_times": {"this_calculation": ["VASP, PBEsol single point, 25 runs (light settings): from 16 s (6 atoms, 144 k-points) to 2.3 min (12 atoms, 72 k-points, spin-polarised) on 16 vCPUs, summing to 26 min.", "VASP, PBEsol single point, 4 runs (24 atoms, spin-polarised, light settings): from 4.0 min (32 k-points) to 5.8 min (48 k-points) on 32 vCPUs (AMD EPYC), summing to 18 min.", "The learned potential PET-OMat, finite-difference Hessian to precondition DFT's relaxation, 6 runs: from 8 s (6 atoms) to 9 s (12 atoms) on 4 vCPUs (AMD EPYC), summing to 50 s.", "VASP, PBEsol relaxation, 6 runs: from 1.9 min (6 atoms, 216 k-points, 6 steps) to 38 min (12 atoms, 75 k-points, spin-polarised, 18 steps) on 16 vCPUs, summing to 68 min.", "VASP, PBEsol single point with band energies (12 atoms, 100 k-points, bands at 283 k-points, spin-polarised): 16 min on 16 vCPUs (Intel Xeon).", "Together these used 39 vCPU-hours."]}}